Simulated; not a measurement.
{"formula": "CaMgPt2Al2", "space_group": "P-3m1", "property": "relaxed structure and formation energy", "method": {"name": "r²SCAN", "program": "our DFT code", "known_error": "On alloys and other crystals with few anions or none in our tests, it missed measured formation enthalpies by 0.05 eV per atom and volumes by 1.5% on average. Its competing phases and elements may have used any of our builds. Put on one zero, their energies agreed within 0.13 meV per atom in nine of ten, but about one magnetic run in fifty ended in another state."}, "notes": ["A learned potential took the relaxation's first steps, and DFT finished it. No distortion of lower symmetry was looked for, except any that an order of spins or orbitals brings, so the crystal may be unstable against one.", "The values with spin–orbit coupling rest on a further run, with no atom moved. All the others leave it out. In our tests on six compounds, our DFT code and VASP differed by 0.01 eV per atom on average in the coupling's effect on the formation energy.", "The hull is built from a list of measured and predicted phases of these elements, in the same method. Most of those were relaxed by a learned potential and then loosely by DFT, which in a few left the potential's cell as it was.", "In our tests the cohesive energies of 22 transition metals missed by 0.4 eV per atom on average, and a compound carries its elements' errors in proportion.", "The states at the Fermi level are averaged over about 0.1 eV.", "The formation energy is relative to fcc Ca, hcp Mg, fcc Pt and fcc Al.", "Our list of phases has no other structure of this formula, so none was compared."], "values": {"formation_energy_eV_per_atom": -0.945, "energy_above_hull_meV_per_atom": 31, "cohesive_energy_eV_per_atom": 4.67, "band_gap_eV": 0.0, "states_at_fermi_level_per_eV_per_atom": 0.41, "unenhanced_sommerfeld_coefficient_mJ_per_K2_per_mol_of_atoms": 0.96, "density_g_per_cm3": 7.43, "volume_Å3_per_atom": 18.95, "magnetic_order": "none", "formation_energy_with_spin_orbit_eV_per_atom": -0.924, "band_gap_with_spin_orbit_eV": 0.0, "states_at_fermi_level_with_spin_orbit_per_eV_per_atom": 0.4, "dimensions_of_bonding": 3, "is_polar": false, "nearest_neighbours_Å": {"Pt–Al": 2.53, "Mg–Al": 2.83, "Ca–Pt": 3.27}, "neighbours": {"Ca": "6 Pt at 3.27 Å, 6 Al at 3.31 Å and 2 Mg at 3.43 Å", "Mg": "6 Al at 2.83 Å, 6 Pt at 2.87 Å and 2 Ca at 3.43 Å", "Pt": "4 Al (3 at 2.53 and 1 at 2.64 Å), 3 Mg at 2.87 Å and 3 Ca at 3.27 Å", "Al": "4 Pt (3 at 2.53 and 1 at 2.64 Å), 3 Mg at 2.83 Å and 3 Ca at 3.31 Å"}, "shortest_distances_of_other_pairs_Å": {"Al–Al": 3.6, "Pt–Pt": 3.71}, "lowest_mixture_of_other_formulas": [{"formula": "CaPtAl", "space_group": "Pnma", "share_of_atoms": 0.5, "formation_energy_eV_per_atom": -1.034, "structure_is_from": "the Materials Project"}, {"formula": "MgPtAl", "space_group": "Pnma", "share_of_atoms": 0.5, "formation_energy_eV_per_atom": -0.919, "structure_is_by_analogy": true}], "energy_above_that_mixture_meV_per_atom": 31}, "structure": {"cell": {"a": 4.377, "c": 6.852}, "sites": [["Ca", "1a", 0, 0, 0], ["Mg", "1b", 0, 0, 0.5], ["Pt", "2d", "1/3", "2/3", 0.3019], ["Al", "2d", "1/3", "2/3", 0.687]], "relaxed_in": "r²SCAN", "before_relaxation": {"source": "a calculated one from the Alexandria database", "space_group": "P-3m1", "cell": {"a": 4.407, "c": 6.844}, "sites": [["Ca", "1a", 0, 0, 0], ["Mg", "1b", 0, 0, 0.5], ["Pt", "2d", "1/3", "2/3", 0.2987], ["Al", "2d", "1/3", "2/3", 0.6893]]}}, "notes_on_the_results": {"notes": ["No lower state came from starting with parallel or opposed spins."]}, "run_times": {"relaxation_and_ground_state": ["The learned potential PET-MAD, first guess at the structure, which DFT may not use (6 atoms): 14 s on 4 vCPUs (AMD EPYC).", "Our DFT code, r²SCAN single point, 11 runs: from 6 s (6 atoms, 320 k-points, light settings) to 12 s (12 atoms, 192 k-points, spin-polarised, light settings) on 4 vCPUs (AMD EPYC), summing to 99 s.", "Our DFT code, r²SCAN single point, 2 runs (12 atoms, spin-polarised, light settings): 9 s (160 k-points) and 11 s (256 k-points) on 16 vCPUs (AMD EPYC).", "Our DFT code, r²SCAN relaxation (6 atoms, 450 k-points, 6 steps): 18 s on 4 vCPUs (AMD EPYC).", "Our DFT code, r²SCAN relaxation (6 atoms, 847 k-points, 4 steps): 9 s on 16 vCPUs (AMD EPYC).", "Our DFT code, r²SCAN single point with band energies (6 atoms, 450 k-points, bands at 254 k-points): 22 s on 4 vCPUs (AMD EPYC).", "Our DFT code, r²SCAN single point with density of states (6 atoms, 240 k-points, 1,920-point k-mesh for the density of states): 11 s on 4 vCPUs (AMD EPYC).", "Our DFT code, r²SCAN+SOC single point with density of states (6 atoms, 240 k-points, 1,920-point k-mesh for the density of states): 15 s on 16 vCPUs (AMD EPYC).", "Together these used 23 vCPU-minutes."]}}